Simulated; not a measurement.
{"formula": "Y5PtBi2", "space_group": "Pnma", "property": "electric field gradients and quadrupole couplings", "method": {"name": "r²SCAN+rVV10", "program": "dft", "known_error": "These runs use the DFT code's usual PAW data, as the ground state did."}, "notes": ["Spin–orbit coupling is left out, which can move the gradients at and beside Pt and Bi. In our tests it moved some heavy elements' by next to nothing, and Bi's in Bi₂Se₃ by over half.", "We haven't compared a gradient at Pt with measurement, so the known error doesn't cover it.", "The gradients are those of the magnetic state, whose order, uneven filling of the orbitals or slight distortion can give a site a gradient or an asymmetry that the structure's symmetry forbids. Where it makes a site's atoms differ, the largest is given. An NQR line leaves out the hyperfine field of that order, which would split it."], "caution": "Some of these results are doubtful; see the notes after them.", "values": {"sites": {"Y1": {"Vzz_1e21_V_per_m2": -3.81, "asymmetry": 0.81}, "Y2": {"Vzz_1e21_V_per_m2": -6.06, "asymmetry": 0.21}, "Y3": {"Vzz_1e21_V_per_m2": -5.83, "asymmetry": 0.35}, "Y4": {"Vzz_1e21_V_per_m2": -6.89, "asymmetry": 0.91}, "Pt": {"Vzz_1e21_V_per_m2": 16.7, "asymmetry": 0.8}, "Bi": {"Vzz_1e21_V_per_m2": -12.3, "asymmetry": 0.78, "Vzz_axis": "at 46° to its shortest bond (to Y)", "isotope": "209Bi", "quadrupole_coupling_size_MHz": 125, "highest_NQR_line_MHz": 19.8}}}, "structure": {"cell": {"a": 12.409, "b": 8.947, "c": 8.076}, "sites": [["Y", "4c", -0.0008, 0.25, 0.0493], ["Y", "4c", 0.2091, 0.25, 0.3342], ["Y", "4c", 0.3074, 0.25, 0.8671], ["Y", "8d", 0.0692, 0.0444, 0.6781], ["Pt", "4c", 0.4888, 0.25, 0.0781], ["Bi", "8d", 0.1734, 0.5077, 0.0625]], "relaxed_in": "r²SCAN+rVV10", "starting_structure": "a calculated one from the Materials Cloud three-dimensional crystals database, as copied in the data set Massive Atomic Diversity"}, "ground_state": {"method": "r²SCAN+rVV10", "program": "dft", "energy_above_hull_meV_per_atom": 0, "magnetic_order": "ferromagnetic", "kind_of_order_is_decided_in_this_method": false}, "notes_on_the_results": {"notes": ["The gradients are for atoms at rest. Vzz is the tensor's principal value of largest size. A coupling is the size of eQVzz/h, for the isotope's tabulated quadrupole moment Q (Stone, IAEA, INDC(NDS)-0833, 2021, and for Bi arXiv:2503.19488). A site's number counts its element's sites in the structure's order.", "By Löwdin's projections in the DFT code, Bi's p orbital along the axis of Vzz holds 1.31 electrons, and the two across it 1.31 each on average. These counts move charge from anions to cations, so they compare only between sites with like neighbours, and to about 0.03 electron. In our tests an imbalance of under 0.2 electron followed the gradient poorly.", "The gradient at Pt is what is left of large parts that cancel.", "At Y1, Y2, Y3, Y4 and Pt, a coarser mesh of k-points may change the gradient by up to a quarter, or by 0.04 × 10²¹ V/m² where it is small.", "Where the asymmetry is near 1, Vzz's sign and axis say little.", "The remaining notes are on the crystal's structure and ground state.", "The magnetic order is undecided, since a rougher run with opposed spins, which are slight within the atomic spheres, ended near or below parallel spins and wasn't followed up. DFT often gives a metal weak moments that the real one lacks, so this one's may not be real."]}, "run_times": {"this_property": ["r²SCAN+rVV10 single point with electric field gradients (32 atoms, 120 k-points, spin-polarised): 4.8 min on 16 vCPUs (Intel Xeon).", "r²SCAN+rVV10 single point with electric field gradients on a coarser k-mesh as a check (32 atoms, 72 k-points, spin-polarised): 9.1 min on 16 vCPUs (Intel Xeon).", "r²SCAN+rVV10 single point (32 atoms, 96 k-points, spin-polarised): 4.2 min on 16 vCPUs (AMD EPYC).", "Together these used 4.8 vCPU-hours."]}}